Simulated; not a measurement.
{"formula": "FeNbF6", "space_group": "P-1", "property": "lattice thermal conductivity", "of": {"temperature_K": 600}, "method": {"name": "the phonons' Boltzmann equation by relaxation times, with three-phonon and isotope scattering but none by spins, and wave-like tunnelling between branches, on forces from r²SCAN+U", "program": "The DFT code and phono3py 4.13, with our own scripts for the force constants", "known_error": "In our tests near 300 K, some in PBEsol, crystals that were too anharmonic for this method or had imaginary modes came out at 0.3 to 4 times the measured value."}, "notes": ["Those differ slightly, which adds to the error of any difference between the runs, and can by itself fail a check.", "The forces are those of the ferrimagnetic state that was calculated, at 0 K. Heat that the spins carry is left out, and so is their scattering of phonons. That scattering would lower the lattice's part, above all where the spins are disordered. In our test at 300 K, MnF₂, MnO and MnTe, and NiO and Fe₂O₃ with a U, came out at 0.7 to 1.4 times their measured conductivities, but Cr₂O₃ at 3.4 times.", "An element's sites are numbered in the order in which the structure lists them.", "Wavevectors q are in the reciprocal axes of the conventional cell.", "The remaining notes are on the crystal's structure and ground state.", "A non-collinear magnetic order, of which none was calculated, may be lower.", "r²SCAN+U can choose the wrong magnetic order, or give one to a crystal that really has none.", "With a U, an order of the d orbitals can distort a crystal far more than it really does."], "caution": "Some of these results are doubtful; see the notes after them.", "structure": {"cell": {"a": 5.168, "b": 5.205, "c": 5.568, "alpha": 63.75, "beta": 65, "gamma": 62}, "sites": [["Fe", "1a", 0, 0, 0], ["Nb", "1h", 0.5, 0.5, 0.5], ["F", "2i", 0.1435, 0.3745, 0.7379], ["F", "2i", 0.2533, 0.8702, 0.2515], ["F", "2i", 0.3665, 0.7384, 0.7497]], "relaxed_in": "r²SCAN+U (U = 2.5 eV on Fe)", "starting_structure": "a calculated one from the Materials Project"}, "values": {"conductivity_W_per_m_K": null}, "ground_state": {"method": "r²SCAN+U", "program": "dft", "energy_above_hull_meV_per_atom": 2, "magnetic_order": "ferrimagnetic"}, "notes_on_the_results": {"notes": ["The conductivity isn't settled, since the fitted force constants give imaginary phonons, among them one of 10i cm⁻¹ at q = (1/6, 1/6, 1/12) (in the Brillouin zone of P-1), moving the atoms mostly along c, with 45% of its kinetic energy on F (16% on F1 and 15% on F3), 34% on Nb and 21% on Fe, which may be the fit's error or a real instability.", "With the imaginary modes simply left out, phono3py gives 1.8 W/(m K) at 600 K, as a mean over directions, with principal values from 1.5 to 2.1. That is by relaxation times and tunnelling, and without four-phonon scattering. It may be far off, and counts as no value. In our test in DFT, five real crystals with modes of up to 110i cm⁻¹ came out at 0.3 to 1.9 times their measured conductivities.", "A separate calculation of its harmonic spectrum, by frozen waves, found no imaginary mode at its own wavevectors.", "The remaining notes are on the crystal's structure and ground state.", "The crystal's relaxation began in space group R-3 with 8 atoms in the primitive cell, and didn't keep that symmetry.", "The crystal has moments on Nb, which has no U, and in our tests on such compounds the gap in r²SCAN+U was typically a third of HSE06's."]}, "run_times": {"this_property": ["Drawing of randomly displaced supercells: 2 s on 4 vCPUs (AMD EPYC).", "r²SCAN+U single point, 173 runs (spin-polarised): from 17 s (24 atoms, 18 k-points) to 2.6 min (40 atoms, 12 k-points) on 16 vCPUs (AMD EPYC), summing to 2.3 h.", "r²SCAN+U single point, 4 runs (32 atoms, 9 k-points, spin-polarised): 68 s to 2.0 min each on 4 vCPUs (AMD EPYC), summing to 6.2 min.", "r²SCAN+U single point, 5 runs (spin-polarised): from 5.2 min (32 atoms, 12 k-points) to 11 min (40 atoms, 16 k-points) on 16 vCPUs (AMD EPYC), summing to 40 min.", "PBEsol+U single point, 4 runs (8 atoms, spin-polarised): from 9 s (48 k-points, light settings) to 18 s (100 k-points) on 4 vCPUs (AMD EPYC), summing to 52 s.", "PBEsol+U single point (8 atoms, 7×7×7 k-mesh, spin-polarised): 19 s on 16 vCPUs (AMD EPYC).", "PBEsol+U search for the lowest filling of the orbitals, 2 runs (8 atoms, 3×3×3 k-mesh, spin-polarised, light settings): 8 to 45 s each on 4 vCPUs (AMD EPYC).", "PBEsol+U relaxation (8 atoms, 100 k-points, spin-polarised, 11 steps): 26 s on 16 vCPUs (AMD EPYC).", "PBEsol+U single point with band energies, 2 runs (8 atoms, 7×7×7 k-mesh, spin-polarised): 16 s (bands at 51 k-points) and 21 s (bands at 261 k-points) on 16 vCPUs (AMD EPYC).", "PBEsol+U DFPT permittivity and Born charges with their ground state (8 atoms, 5×5×5 k-mesh, 6×6×6 k-mesh for the field's response in a reduced basis, 640-point k-mesh for the sum of the electric susceptibility, spin-polarised): 2.0 min on 16 vCPUs (AMD EPYC).", "phono3py, harmonic phonons, after a fit of force constants to given forces (8 atoms, 1,331 q-points): 1.8 min on 16 vCPUs (AMD EPYC).", "phono3py, phonon Boltzmann transport by relaxation times with three-phonon scattering, after a fit of force constants to given forces (8 atoms, 1,331 q-points): 12 min on 16 vCPUs (AMD EPYC).", "Together these used 53 vCPU-hours."]}}